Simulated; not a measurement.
{"material": "amorphous As₂₈Ge₂₆Se₂₈Te₁₈", "family": "infrared chalcogenide glasses", "design": {"base": "As", "second": "Ge", "second_percent": 26, "third": "Te", "third_percent": 18, "fourth": "Se", "fourth_percent": 28}, "nominal_atomic_percent": {"As": 28.0, "Ge": 26.0, "Se": 28.0, "Te": 18.0}, "method": "A learned potential (a NEP) cooled 6 melts of about 100 atoms (starting temperature 1200 K) at 0.7 K/ps, under 0.3 GPa, and another, PET-MAD, annealed them. r²SCAN+rVV10 then relaxed each glass's atoms and volume at 0 K. The melts were cooled under a load, which was chosen to bring six trial glasses near their measured densities. So fast a quench leaves more disorder than a real glass has, and the composition may really crystallise or unmix. VASP then calculated the cells in r²SCAN+rVV10 at one k-point, without spin. A cell counts as relaxed if no force is over 0.15 eV/Å. A learned potential proposes how the ions follow a strain or a field, and directions in which it slides are pinned. That can leave one cell's modulus a fifth too high. The moduli are Voigt's averages, an upper bound. Neighbours are counted within 0.4 Å of the sum of their covalent radii but not across four-membered rings, and their means are over the atoms. The mean bond length averages each kind of bond's median. The formation energy is from the elements' crystals and molecules, whose runs had their own cutoff and k-meshes, with no correction. The electrons' responses are plain r²SCAN's. The spectrum is of independent electrons on a finer mesh, with the empty bands raised by HSE06's shift. Tauc's line is fitted where α is 100,000 to 400,000 per cm. The index is at 1550 nm, from that spectrum alone. The index leaves out the defects' absorption, below the Tauc gap or under 0.25 eV in r²SCAN. A nearly gapless cell's index can be a fifth from the others'.", "check_against_measurements": {"summary": "Against measurements on chalcogenide films and glasses, this method's mean error, and its root-mean-square error in a change, were: density 3% low and 4% (32 cases, and 1 with no value); Young's modulus 14% low and 20% (32 cases); index 7% high and 11% (18 cases); dielectric constant κ 4% high and 24% (8 cases, and 2 with no value); Tauc gap 22% low and 29% (27 cases). Over amorphous materials of all sorts, they were 1% high and 2% for 50 bond lengths, and 1% high and 13% for 53 coordination numbers. Between like materials the Tauc gap did no better than predicting no change. There were too few cases to judge dielectric constant κ. No formation energy or thermal conductivity was compared.", "properties": {"density": {"bar": "met", "least_change_taken_as_resolved": "10%"}, "Young's modulus": {"bar": "missed, with an error in a change of 20%, against a bar of 13% and 44% for predicting no change", "least_change_taken_as_resolved": "22%"}, "refractive index": {"bar": "missed, with an error in a change of 11%, against a bar of 3.5% and 22% for predicting no change", "least_change_taken_as_resolved": "13%"}, "mean bond length": {"bar": "missed, with an error in a change of 2.7% among films, against a bar of 2% and 22% for predicting no change", "least_change_taken_as_resolved": "4%"}, "mean coordination number": {"bar": "missed, with an error in a change of 13% (15% among films), against a bar of 10% and 69% for predicting no change", "least_change_taken_as_resolved": "17%"}}, "failed": {"Tauc gap, between like materials": "an error in a change of 29%, against a bar of 9% and 24% for predicting no change"}}, "remarks": ["Tauc's line is fitted to the cells' mean r²SCAN spectrum of independent electrons, raised by that much, where α is 100,000 to 400,000 cm⁻¹."], "density_g_per_cm3": {"mean": 4.836, "standard_error": 0.044, "cells": 6}, "youngs_modulus_gpa": {"mean": 23.873, "standard_error": 1.189, "cells": 6}, "refractive_index": {"mean": 3.404, "standard_error": 0.064, "cells": 4}, "static_dielectric_constant": {"mean": 14.456, "standard_error": 0.605, "cells": 4}, "tauc_gap_ev": {"mean": 0.925, "standard_error": 0.034, "cells": 4}, "mean_coordination": {"mean": 2.797, "standard_error": 0.01, "cells": 6}, "mean_bond_length_angstrom": {"mean": 2.497, "standard_error": 0.002, "cells": 6}, "formation_energy_ev_per_atom": {"mean": -0.023, "standard_error": 0.004, "cells": 6}, "reuss_lower_bound_on_youngs_modulus_gpa": 21.935, "neighbours": {"As": {"As": {"number": 1.345, "median_distance_angstrom": 2.5}, "Ge": {"number": 0.762, "median_distance_angstrom": 2.49}, "Se": {"number": 0.452, "median_distance_angstrom": 2.419}, "Te": {"number": 0.458, "median_distance_angstrom": 2.64}}, "Ge": {"As": {"number": 0.821, "median_distance_angstrom": 2.49}, "Ge": {"number": 0.385, "median_distance_angstrom": 2.494}, "Se": {"number": 1.712, "median_distance_angstrom": 2.4}, "Te": {"number": 0.891, "median_distance_angstrom": 2.637}}, "Se": {"As": {"number": 0.452, "median_distance_angstrom": 2.419}, "Ge": {"number": 1.589, "median_distance_angstrom": 2.4}}, "Te": {"As": {"number": 0.713, "median_distance_angstrom": 2.64}, "Ge": {"number": 1.287, "median_distance_angstrom": 2.637}, "Te": {"number": 0.13, "median_distance_angstrom": 2.768}}}, "spectrum": {"note": "Near and below the gap it includes the defect states that so fast a quench leaves.", "photon_energy_ev": [0.4, 0.9, 1.4, 1.9, 2.4, 2.9, 3.4, 3.9], "epsilon_2": [0.0, 0.336, 2.687, 6.146, 8.343, 9.816, 10.667, 11.178]}, "notes_on_the_results": {"remarks": ["HSE06's highest filled and lowest empty levels at Γ, which may be a defect's, lie 1.22, 1.29, 1.03, 0.97 eV apart in the cells. It puts the six levels on each side of the gap 0.40 eV further apart, on average, than r²SCAN does.", "The cells' own indices are 3.481, 3.245, 3.355, 3.527, and those cells' mean density is 4.823 g/cm³."]}, "run_times": ["melt and quench on a learned NEP in LAMMPS, and an anneal on PET-MAD-S 1.6, 6 runs (100 atoms): 1,006 to 1,908 s each on 4 vCPUs (AMD EPYC).", "r²SCAN+rVV10 relaxation in VASP, 6 runs (100 atoms): 287 to 1,401 s each on 16 vCPUs (AMD EPYC, Intel Xeon).", "r²SCAN response to a field in VASP, 4 runs (100 atoms): 1,054 to 3,078 s each on 16 vCPUs (AMD EPYC, Intel Xeon).", "r²SCAN+rVV10 force constants in VASP, 4 runs (100 atoms): 496 to 674 s each on 16 vCPUs (AMD EPYC, Intel Xeon).", "r²SCAN+rVV10 elastic constants in VASP, 6 runs (100 atoms): 605 to 1,113 s each on 16 vCPUs (AMD EPYC, Intel Xeon).", "HSE06 levels in VASP, 4 runs (100 atoms): 168 to 357 s each on 16 vCPUs (AMD EPYC).", "r²SCAN optical spectrum in VASP, 4 runs (100 atoms): 460 to 588 s each on 16 vCPUs (AMD EPYC, Intel Xeon)."]}